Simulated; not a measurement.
{"formula": "CsCuZrSeS2", "space_group": "Cmcm", "property": "Bader charges", "method": {"name": "r²SCAN+rVV10, with Bader's analysis of the density", "program": "our DFT code", "known_error": "In our tests on over 100 crystals, our DFT code's and VASP's mean charges of an element differed by 0.01 e in the median, and by about 0.3 e at most, in perchlorates, where our DFT code's match a calculation with all the electrons."}, "notes": ["A Bader charge is not an oxidation state: in a salt it's usually smaller, and in an alloy it also counts how the atoms share the space.", "Our own script averages the atoms' charges, and gives any maximum of the density on a bond between two like atoms of a non-metal or metalloid to those atoms.", "The remaining notes are on the crystal's structure and ground state.", "r²SCAN+rVV10 puts Cu's and Ag's filled d levels too high, so such a compound's gap is typically 0.6 to 1.1 eV too narrow, and can close."], "values": {"mean_charges_e": {"Cs": 0.81, "Cu": 0.4, "Zr": 2.13, "Se": -1.01, "S": -1.16}, "mean_basin_volumes_Å3": {"Cs": 35.4, "Cu": 13.1, "Zr": 12.8, "Se": 28.2, "S": 29.9}}, "structure": {"cell": {"a": 3.8, "b": 15.646, "c": 10.04}, "sites": [["Cs", "4c", 0, 0.248, 0.25], ["Cu", "4c", 0, 0.5338, 0.25], ["Zr", "4a", 0, 0, 0], ["Se", "4c", 0, 0.9359, 0.25], ["S", "8f", 0, 0.3922, 0.5552]], "relaxed_in": "r²SCAN+rVV10", "starting_structure": "a calculated one from the Open Quantum Materials Database"}, "ground_state": {"method": "r²SCAN+rVV10", "program": "our DFT code", "energy_above_hull_meV_per_atom": 15, "magnetic_order": "none"}, "run_times": {"this_property": ["Our DFT code, r²SCAN+rVV10 single point with Bader charges (12 atoms, 144 k-points): 47 s on 4 vCPUs (Intel Xeon)."]}}